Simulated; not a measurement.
{"formula": "BaRh2B2", "space_group": "Fddd", "property": "electric field gradients and quadrupole couplings", "method": {"name": "r²SCAN", "program": "dft", "known_error": "In our tests on 74 crystals, 83 quadrupole couplings of various elements lay typically 10% from the measured ones, and within 25% four times in five, though small ones can be far off."}, "notes": ["The gradients are for atoms at rest. Vzz is the tensor's principal value of largest size. A coupling is the size of eQVzz/h, for the isotope's tabulated quadrupole moment Q (Stone, IAEA, INDC(NDS)-0833, 2021)."], "caution": "Some of these results are doubtful; see the notes after them.", "structure": {"origin_choice": 2, "cell": {"a": 6.208, "b": 9.519, "c": 10.827}, "sites": [["Ba", "8a", 0.125, 0.125, 0.125], ["Rh", "16g", 0.125, 0.125, 0.4938], ["B", "16f", 0.125, 0.4586, 0.125]], "relaxed_in": "r²SCAN", "starting_structure": "a calculated one from the Open Quantum Materials Database"}, "values": {"sites": {"Ba": {"Vzz_1e21_V_per_m2": -9.66, "asymmetry": 0.61, "isotope": "137Ba", "quadrupole_coupling_size_MHz": 55.1, "highest_NQR_line_MHz": 29.2}, "Rh": {"Vzz_1e21_V_per_m2": 11.6, "asymmetry": 0.28}, "B": {"Vzz_1e21_V_per_m2": 1.01, "asymmetry": 0.86, "Vzz_axis": "at 62° to its shortest bond (to Rh)", "isotope": "11B", "quadrupole_coupling_size_MHz": 0.99, "highest_NQR_line_MHz": 0.553}}}, "ground_state": {"method": "r²SCAN", "program": "dft", "energy_above_hull_meV_per_atom": 47, "magnetic_order": "none"}, "notes_on_the_results": {"notes": ["By Löwdin's projections, B's p orbital along the axis of Vzz holds 0.70 electrons, and the two across it 0.83 each on average. These counts move charge from anions to cations, so they compare only between sites with like neighbours, and to about 0.03 electron. In our tests an imbalance of under 0.2 electron followed the gradient poorly.", "At Ba and Rh, a coarser mesh of k-points may change the gradient by up to a quarter, or by 0.04 × 10²¹ V/m² where it is small.", "Where the asymmetry is near 1, Vzz's sign and axis say little.", "The remaining notes are on the crystal's structure and ground state.", "The crystal lies 47 meV per atom above another structure of this formula, a measured one (COD 7209430) in space group I4/mmm."]}, "run_times": {"this_property": ["r²SCAN single point with electric field gradients, 2 runs (10 atoms): 9 s (1,215 k-points) and 20 s (2,880 k-points) on 16 vCPUs (AMD EPYC).", "r²SCAN single point (10 atoms, 576 k-points): 29 s on 4 vCPUs (AMD EPYC).", "Together these used 9.7 vCPU-minutes."]}}